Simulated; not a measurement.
{"formula": "MnF3", "space_group": "P4/m", "property": "magnetic ground state among collinear orders", "method": {"name": "r²SCAN+U (U = 1.7 eV on Mn)", "program": "dft", "known_error": "On oxides and halides with a U in our tests, it told rightly whether a magnet has a net moment or is an antiferromagnet in 158 of 184, missed measured ordered moments by 0.3 μB on average, and gave an order to 10 of 11 that really have none. Its competing phases and elements may have used any of our builds. Put on one zero, their energies agreed within 0.13 meV per atom in nine of ten, but about one magnetic run in fifty ended in another state."}, "notes": ["The moments are spins alone, and a site's is that within a sphere whose radius is about 0.4 of its atom's shortest bond.", "A label such as Mn1 counts that element's sites, in the structure's order.", "In our tests on five chlorides and bromides, the gap in r²SCAN with a U was up to 1.5 eV too narrow. We have tested no fluoride, whose gap may be several eV too narrow.", "With a U, an order of the d orbitals can distort a crystal far more than it really does."], "caution": "Some of these results are doubtful; see the notes after them.", "values": {"magnetic_order": "ferromagnetic", "kind_of_order_is_decided_in_this_method": true, "net_moment_μB_per_formula_unit": 4.0, "magnetisation_T": 0.79, "site_moments_μB": {"Mn1": 3.29, "Mn3": 3.31, "Mn2": 3.31, "F1": 0.04, "F5": 0.03, "F8": 0.03, "F7": 0.03, "F4": 0.03, "F2": 0.03, "F6": 0.03}, "list_of_orders_from_another_structure_or_filling": [{"order": "parallel spins", "energy_meV_per_magnetic_atom": 0}, {"order": "spins opposed in all of the Mn–Mn pairs at 3.69 Å, half at 3.74 Å, none at 3.83 Å and none at 3.87 Å", "energy_meV_per_magnetic_atom": 36}, {"order": "spins opposed in none of the Mn–Mn pairs at 3.69 Å, all at 3.74 Å, none at 3.83 Å and none at 3.87 Å", "energy_meV_per_magnetic_atom": 37}, {"order": "spins opposed in none of the Mn–Mn pairs at 3.69 Å, none at 3.74 Å, half at 3.83 Å and none at 3.87 Å", "energy_meV_per_magnetic_atom": 40}]}, "structure": {"cell": {"a": 12.418, "c": 3.824}, "sites": [["Mn", "2e", 0, 0.5, 0], ["Mn", "4j", 0.0769, 0.2076, 0], ["Mn", "4j", 0.2923, 0.4234, 0], ["F", "2f", 0, 0.5, 0.5], ["F", "4j", 0.0032, 0.6468, 0], ["F", "4j", 0.0563, 0.8554, 0], ["F", "4j", 0.1633, 0.4938, 0], ["F", "4j", 0.2077, 0.2769, 0], ["F", "4j", 0.3609, 0.5751, 0], ["F", "4k", 0.0777, 0.2081, 0.5], ["F", "4k", 0.2915, 0.4215, 0.5]], "relaxed_in": "r²SCAN+U (U = 1.7 eV on Mn)", "starting_structure": "a calculated one from the Materials Project"}, "ground_state": {"method": "r²SCAN+U", "program": "dft", "energy_above_hull_meV_per_atom": 19}, "notes_on_the_results": {"notes": ["By their coarse meshes of k-points, the list's energies can be several meV off.", "The runs in the list of orders had another structure, spin state or filling of the orbitals than the ground state, so their energies don't measure the coupling of its spins.", "The crystal's relaxation began in space group P4/mbm with 40 atoms in the primitive cell, and didn't keep that symmetry.", "The crystal lies 19 meV per atom above another structure of this formula, a measured one (COD 2310706) in space group C2/c.", "The pairs that F bridges at over 140° are Mn–F–Mn at 3.75 to 3.89 Å (148 to 180°).", "This is the lowest state found from 12 collinear starts. The list's distances and energies, per Mn, are from rougher runs with fewer k-points, on the structure to which parallel spins first relaxed. With the two compared states relaxed and with the full k-points, the best other state lies 17.4 meV per Mn higher. The list leaves out further states, from +70 up.", "Parallel spins gain 31 meV per Mn by a distortion that changes the crystal's symmetry, to which an opposed order led, and the comparison allows for that.", "The electrons with a U may settle in several states, and this is the lowest that a search found in this cell. The orbitals with a U have less symmetry than the starting structure, and the atoms were free to follow."]}}